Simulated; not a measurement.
{"formula": "MgGeTeO6", "space_group": "P-31c", "property": "point defect", "of": {"defect": "Ge on Te's site"}, "method": {"name": "DD-RSH-CAM supercell at one k-point, with the atoms held where r²SCAN left them after a search in PBEsol, and corrected for its size", "program": "VASP 6.6.1, with our DFT code for the band gap and the permittivities, and pydefect 0.10.1 for the correction"}, "notes": ["Charges from +2 to −2 were calculated, in a supercell of 72 atoms whose images lie 9.9 Å apart. There, at one mean-value k-point, away from Γ, VASP relaxed 18 defect structures with PBEsol, and then, with r²SCAN, the best at each charge that the defect held. A relaxation stops, often at its first step in the second functional, once it is predicted to gain under 4 meV more in the first or 8 meV in the second, and that gain is counted. One that runs out of steps may have up to 50 meV left. The size correction (after Kumagai and Oba) uses a static permittivity of 7.8 to 10.6 by axis.", "Each charge's spin was chosen at a k-point that splits degenerate levels, and in PBEsol unless another came close there, so a higher one may be the true one. Only the nearest neighbours are listed, so longer bonds may be left out.", "In our tests on nine oxides of Zn, Cd or main-group metals, DD-RSH-CAM's gap was always wider than the measured one, by 0.7 eV on average. So this gap may be too wide, and levels may lie nearer one edge or both than is given.", "The remaining notes are on the crystal's structure and ground state.", "The gap in r²SCAN is typically 20 to 30% too narrow, by our tests."], "caution": "Some of these results are doubtful; see the notes after them.", "values": {"host_band_gap_eV": 6.58, "stable_charges": null, "transition_levels": [{"charges": "+1/0", "above_valence_band_eV": null, "below_conduction_band_eV": null}, {"charges": "0/-1", "above_valence_band_eV": null, "below_conduction_band_eV": null}, {"charges": "-1/-2", "above_valence_band_eV": 3.63, "below_conduction_band_eV": 2.95}]}, "structure": {"cell": {"a": 4.969, "c": 9.096}, "sites": [["Mg", "2b", 0, 0, 0], ["Ge", "2c", "1/3", "2/3", 0.25], ["Te", "2d", "2/3", "1/3", 0.25], ["O", "12i", 0.0045, 0.359, 0.1354]], "relaxed_in": "r²SCAN", "starting_structure": "a calculated one from the Alexandria database"}, "ground_state": {"method": "r²SCAN", "program": "our DFT code", "energy_above_hull_meV_per_atom": 0, "magnetic_order": "none"}, "notes_on_the_results": {"notes": ["VASP then ran DD-RSH-CAM on five of the defect's structures and on the perfect cell, with the atoms held. Those are the states that were stable in r²SCAN or might become so, and the hybrid hasn't tested any other charge. The valence-band top is the perfect cell's highest level, moved by r²SCAN's step from its k-point to the true top, and the gap of 6.6 eV is DD-RSH-CAM's by our DFT code. These values leave out spin–orbit coupling, which hardly changes the ground state's gap. DD-RSH-CAM's share of exact exchange falls from 100% at short range to 29% at long range, which is the inverse of the crystal's electronic permittivity, and is half way between at 0.3 Å.", "The study in r²SCAN has these doubts. At a charge of +1, but for the move of the valence-band top to HSE06's, holes are bound hardly more deeply than in the perfect crystal, if at all, and may lie on the host. So that charge isn't counted. At a charge of 0 the second hole comes out 1.46 eV less deep than the first, but from plain r²SCAN, which tends to spread such carriers. So that charge may well lie lower, and its energy and levels aren't settled. By this method a hole also traps itself in the perfect crystal, by 0.76 eV, so no more than the rest of its depth binds it to the defect. Whether a charge more positive than 0 is stable isn't known, since that turns on an energy that this method can't give. The hybrid ran only on its structures, so a level beside a charge of +1 and 0 isn't settled here either.", "As the Fermi level rises through the gap, the defect's charge seems to go from +1 to 0, then −1, then −2. (+1/0) isn't settled, and came out 2.11 eV above the valence-band top and 4.47 eV below the conduction-band bottom. (0/−1) isn't settled, and came out 2.16 eV above the valence-band top and 4.43 eV below the conduction-band bottom. (−1/−2) lies 3.63 eV above the valence-band top and 2.95 eV below the conduction-band bottom.", "Counting from the valence-band top, the study from r²SCAN's energies, in HSE06's gap of 4.7 eV, has (+1/0) at 1.22 eV; (0/−1) unsettled at 1.29 eV; (−1/−2) at 2.75 eV. That puts (+1/0) 3.51 eV and (−1/−2) 1.98 eV below HSE06's conduction-band bottom. That study's energy at a charge of −1 isn't plain r²SCAN's, whose self-interaction tends to spread a carrier. The trapped hole's energy is taken from its orbital, as calculated in the same structure without that carrier. Not all of that study's levels are settled.", "At a charge of −2, it has 6 O at 1.90 Å, where Te had 6 O at 1.93 Å. At a charge of −1, with one unpaired electron and 78% of the atoms' spin on one O, it has 6 O at 1.86 to 2.00 Å, where Te had 6 O at 1.93 Å. At a charge of 0, with two unpaired electrons and 73% of the atoms' spin on two O, it has 6 O at 1.89 Å, where Te had 6 O at 1.93 Å. At a charge of +1, with three unpaired electrons and 73% of the atoms' spin on four O, it has 6 O at 1.89 Å, where Te had 6 O at 1.93 Å.", "At a charge of 0, DD-RSH-CAM leaves a force of 3.2 eV/Å, net of any in the perfect cell, on an atom, so that state might gain up to some tenths of an eV by relaxing. With self-interaction taken out, the study in r²SCAN traps a hole 2.75 eV from the valence-band top, at a charge of −1. Methods can differ by half an eV or more on such a carrier, even on one structure."], "on_the_method": {"known_error": "This sort of defect wasn't checked systematically, but donors' levels deeper than 0.1 eV were 0.4 eV from measured ones on average, and anion vacancies' 0.2 eV."}}, "run_times": {"this_property": ["Our DFT code, r²SCAN DFPT permittivity and Born charges with their ground state (18 atoms, 75 k-points, further k-points of its own for the field's response): 13 s on 16 vCPUs (AMD EPYC).", "Our DFT code, RPA@r²SCAN dielectric matrix at one q-point with its ground state (18 atoms, 4 k-points, 811 empty bands, 150 eV screening cutoff): 14 s on 16 vCPUs (AMD EPYC).", "Our DFT code, DD-RSH-CAM single point (18 atoms, 32 k-points): 18 s on 16 vCPUs (AMD EPYC).", "Our DFT code, DD-RSH-CAM's screened stand-in single point with band energies (18 atoms, 32 k-points, bands at 3 k-points): 44 s on 16 vCPUs (AMD EPYC).", "Our DFT code, r²SCAN single point (18 atoms, 75 k-points): 8 s on 4 vCPUs (Intel Xeon Platinum 8488C).", "Our DFT code, HSE06 single point with band energies (18 atoms, 32 k-points, bands at 3 k-points): 45 s on 16 vCPUs (Intel Xeon Platinum 8488C).", "Our DFT code, r²SCAN single point with band energies (18 atoms, 144 k-points, bands at 4 k-points): 15 s on 4 vCPUs (Intel Xeon 6975P-C).", "Our DFT code, r²SCAN DFPT Γ-point phonons, permittivity and Born charges with their ground state (18 atoms, 75 k-points, further k-points of its own for the field's response): 29 s on 16 vCPUs (AMD EPYC).", "pydefect, finite-size charge corrections, 29 runs: 1 to 4 s each on 4 vCPUs, summing to 65 s.", "Its runs, timed or not, include those on the perfect crystal, and the semilocal search for the defect's structures."]}}